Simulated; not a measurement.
{"formula": "PdCrGeO6", "space_group": "P4_2nm", "property": "electronic permittivity and Born charges", "method": {"name": "HSE06 perturbation theory, with the ions held, on the structure from r²SCAN, in its magnetic order", "program": "dft", "known_error": "In our tests of HSE06 on 15 magnetic insulators, beside four in which it gave no value or didn't finish, the electronic permittivity was typically 6% from the measured one, and no crystal's mean error was much over 10%, except in two compounds of Eu, whose values were 20 and 51% too high."}, "notes": ["The indices and the reflectance, at normal incidence, hold well below the gap and above the vibrations, and the polarisability is by Clausius and Mossotti's relation. A single permittivity is a mean over directions, and the single index and the reflectance follow from the mean electronic permittivity. The principal indices are listed lowest first, and the birefringence is their spread.", "Tensors have x along a and y in the plane of a and b, and a Born tensor is that of the atom at its site's listed position, with a row for each direction of the field. An element's sites are numbered in the structure's order.", "The structure's stability wasn't tested in HSE06.", "The remaining notes are on the crystal's structure and ground state.", "r²SCAN can choose the wrong magnetic order, or give one to a crystal that really has none."], "caution": "Some of these results are doubtful; see the notes after them.", "values": {"electronic_permittivity": 7.57, "refractive_index": 2.75, "principal_refractive_indices": [2.705, 2.705, 2.842], "birefringence": 0.138, "reflectance_below_the_gap": 0.218, "electronic_polarisability_Å3_per_formula_unit": 14.4, "electronic_permittivity_tensor": [[7.31, 0, 0], [0, 7.31, 0], [0, 0, 8.08]], "born_charges_e": [{"site": "Pd", "mean": 3.66, "tensor": [[3.43, -0.91, 0], [-0.91, 3.43, 0], [0, 0, 4.12]]}, {"site": "Cr", "mean": 5.6, "tensor": [[5.55, -1.9, 0], [-1.9, 5.55, 0], [0, 0, 5.71]]}, {"site": "Ge", "mean": 5.0, "tensor": [[5.04, -0.82, 0], [-0.82, 5.04, 0], [0, 0, 4.93]]}, {"site": "O1", "mean": -2.41, "tensor": [[-2.51, -1.41, -0.5], [-1.41, -2.51, -0.5], [-0.28, -0.28, -2.2]]}, {"site": "O2", "mean": -2.44, "tensor": [[-2.58, -1.54, 0.05], [-1.54, -2.58, 0.05], [0.39, 0.39, -2.16]]}, {"site": "O3", "mean": -2.29, "tensor": [[-1.92, -0.88, -0.16], [-0.88, -1.92, -0.16], [0.09, 0.09, -3.01]]}]}, "structure": {"cell": {"a": 4.443, "c": 8.908}, "sites": [["Pd", "2a", 0, 0, 0], ["Cr", "2a", 0, 0, 0.3328], ["Ge", "2a", 0, 0, 0.6654], ["O", "4c", 0.1866, 0.1866, 0.501], ["O", "4c", 0.1985, 0.1985, 0.8261], ["O", "4c", 0.1998, 0.1998, 0.1729]], "relaxed_in": "r²SCAN", "starting_structure": "a calculated one from the Alexandria database"}, "ground_state": {"method": "r²SCAN", "program": "dft", "energy_above_hull_meV_per_atom": 33, "magnetic_order": "antiferromagnetic"}, "notes_on_the_results": {"notes": ["Those differ slightly, which adds to the error of any difference between the runs, and can by itself fail a check.", "The field's first k-mesh was too coarse, so HSE06's response is from a finer one.", "Where the gap without exact exchange is narrow or closed, as it is here, HSE06's electronic permittivity can be far off.", "The remaining notes are on the crystal's structure and ground state.", "Without a U, the gap in r²SCAN of a compound with moments on an open d shell can be several times too narrow."]}, "run_times": {"this_property": ["HSE06 single point (36 atoms, 32 k-points, spin-polarised): 2.0 min on 16 vCPUs (Intel Xeon).", "HSE06 DFPT permittivity and Born charges with their ground state (36 atoms, 32 k-points, spin-polarised): 83 min on 32 vCPUs (Intel Xeon).", "PBEsol+U single point, 6 runs (36 atoms, 32 k-points, spin-polarised): 22 to 88 s each on 4 vCPUs (Intel Xeon), summing to 4.2 min.", "PBEsol+U single point (36 atoms, 147 k-points, spin-polarised): 41 s on 16 vCPUs (Intel Xeon).", "PBEsol+U search for the lowest filling of the orbitals (36 atoms, 9 k-points, spin-polarised, light settings): 1.7 min on 4 vCPUs (Intel Xeon).", "PBEsol+U single point with band energies, 2 runs (36 atoms, 147 k-points, spin-polarised): 51 s (bands at 15 k-points) and 65 s (bands at 60 k-points) on 16 vCPUs (Intel Xeon).", "HSE06 DFPT permittivity and Born charges with their ground state (36 atoms, 147 k-points, further k-points of its own for the field's response, spin-polarised): 61 min on 32 vCPUs (Intel Xeon).", "Together these used 78 vCPU-hours."]}}